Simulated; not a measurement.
{"formula": "NaMoSbO5", "space_group": "P2_1/c", "property": "band gap", "method": {"name": "HSE06, without phonons or spin–orbit coupling, but for the values that name the coupling", "program": "dft"}, "notes": ["HSE06's band edges were sought on its k-mesh, at points where the ground state's bands lie at or near their edges, and where its own levels pointed to a narrower gap. So a place that symmetry doesn't fix is usually taken from those bands, and is only rough.", "The change that spin–orbit coupling makes to the gap is from HSE06 made self-consistent with it.", "Coordinates of k are in the reciprocal axes of the conventional cell."], "structure": {"cell": {"a": 8.567, "b": 10.89, "c": 5.636, "beta": 102.42}, "sites": [["Na", "4e", 0.0854, 0.1401, 0.0307], ["Mo", "4e", 0.2002, 0.5926, 0.0597], ["Sb", "4e", 0.4513, 0.1609, 0.8275], ["O", "4e", 0.0634, 0.6846, 0.1646], ["O", "4e", 0.1243, 0.5455, 0.7625], ["O", "4e", 0.2452, 0.0425, 0.7512], ["O", "4e", 0.3374, 0.2368, 0.0587], ["O", "4e", 0.3852, 0.6726, 0.0748]], "relaxed_in": "r²SCAN", "starting_structure": "a measured one from the Crystallography Open Database"}, "values": {"band_gap_eV": 4.37, "gap_type": "indirect", "valence_top_at": "near k = (0.54, 0, −0.46)", "conduction_bottom_at": "zone-boundary point k = (0.5, 0.5, 0)", "least_direct_gap_eV": 4.5, "least_direct_gap_at": "near k = (0.58, 0.3, −0.32)", "band_gap_with_spin_orbit_eV": 4.36, "least_direct_gap_with_spin_orbit_eV": 4.49}, "ground_state": {"method": "r²SCAN", "program": "dft", "energy_above_hull_meV_per_atom": 0, "band_gap_eV": 3.59, "band_gap_with_spin_orbit_eV": 3.58, "magnetic_order": "none"}, "notes_on_the_results": {"on_the_method": {"known_error": "In our tests on 35 oxides of early transition metals to which it gave over 4 eV, HSE06's gap was always wider than the measured one, mostly an edge of absorption, by 1.0 eV on average."}}, "run_times": {"this_property": ["HSE06 single point with band energies, 2 runs (32 atoms, 12 k-points): 30 s (bands at 4 k-points) and 42 s (bands at 8 k-points) on 16 vCPUs (AMD EPYC).", "HSE06+SOC single point with band energies (32 atoms, 12 k-points, bands at 4 k-points): 2.7 min on 32 vCPUs (AMD EPYC).", "Together these used 1.8 vCPU-hours."]}}